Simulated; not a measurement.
{"formula": "Ni9PtGe2", "space_group": "P4/mmm", "property": "optical response and colour of a metal", "method": {"name": "r²SCAN", "program": "dft", "known_error": "In our tests on 21 metals, its reflectance near 633 nm missed the measured one by 4 percentage points in the median, but by 19 to 28 in copper, TiN and AuAl₂, and in an earlier test by 38 in VN."}, "notes": ["The spectrum is that of independent particles, without local fields or spin–orbit coupling. The free electrons' damping isn't calculated, but taken as 0.1 eV. The transitions between bands are smeared by 0.1 eV, and their lifetimes, which would smooth peaks and dips, are left out.", "A reflectance is a flat surface's at normal incidence, and the colour is that of its mirror reflection in daylight. They and ε are means over polarisations. The film is free-standing and has that mean ε, and the sunlight is AM1.5G. The sphere is far smaller than the wavelength, and a value for a range is a mean over photon energy.", "These are the figures of the magnetic order that is given, and can change much with that order. The plasma energy and colour can be far off if the moments are false.", "The lowest plasmon is taken as the first energy at which ε₁ rises through zero with an ε₂ under 2, or under 5 if that zero is sharp. The strongest peak of energy loss can lie far higher. Over 8 eV ε₁ often grazes zero, so the plasmon can be many eV wide, and another zero could have counted. Its energy hasn't been tested against measurement.", "The remaining notes are on the crystal's structure and ground state.", "r²SCAN can give a metal moments that are too large, or that the real one lacks, and can choose the wrong order."], "values": {"unscreened_plasma_energy_of_free_electrons_eV": 3.4, "least_unscreened_plasma_energy_over_polarisations_eV": 3.01, "polarisation_of_plasmon_and_onset": "across c", "lowest_plasmon_eV": 17.11, "interband_onset_eV": null, "reflectance_percent": {"450 nm": 61, "550 nm": 65, "633 nm": 68, "650 nm": 68}, "permittivity_at_633_nm": {"ε1": -13, "ε2": 24}, "interband_ε2": {"0.5 eV": 137, "0.75 eV": 76, "1 eV": 65, "1.25 eV": 43, "1.5 eV": 35, "2 eV": 23, "3 eV": 10, "5 eV": 7.1}, "plasmonic_quality_−ε1/ε2_at_633_nm": 0.53, "colour_CIELAB": {"L*": 85, "a*": 0, "b*": 4, "C*": 4}, "sunlight_absorbed_by_an_opaque_piece_percent": 31, "daylight_through_a_10_nm_film_percent": 21, "width_of_hyperbolic_range_eV": 0.0, "absorption_of_a_small_sphere_in_water_um2_per_um3": {"400 to 700 nm": 16, "700 to 1350 nm": 3.4}, "mean_interband_ε2_from_800_to_2500_nm": 65}, "structure": {"cell": {"a": 3.578, "c": 10.628}, "sites": [["Ni", "1a", 0, 0, 0], ["Ni", "2e", 0, 0.5, 0.5], ["Ni", "2g", 0, 0, 0.3368], ["Ni", "4i", 0, 0.5, 0.1724], ["Pt", "1c", 0.5, 0.5, 0], ["Ge", "2h", 0.5, 0.5, 0.3355]], "relaxed_in": "r²SCAN", "starting_structure": "a calculated one from the Alexandria database"}, "ground_state": {"method": "r²SCAN", "program": "dft", "energy_above_hull_meV_per_atom": 43, "magnetic_order": "ferromagnetic"}, "notes_on_the_results": {"notes": ["The free electrons' plasma energy is 3.40 eV (3.6 across c and 3.0 along c). The plasmon is given for light polarised across c, where the crystal conducts best. That polarisation's ε₁ first rises through zero at 4.76 eV, but with an ε₂ of 6.7 that is too damped to count as a plasmon. The lowest zero that is sharp, or has little loss, is the plasmon at 17.11 eV.", "For light polarised across c, the ε₂ of the transitions between bands is already over 1 at 0.3 eV, the lowest energy that is looked at, so no onset is given. A clear window, in which it stays under 1 just above the plasmon, is looked for only where the plasmon lies under 5 eV.", "The absorption of a small sphere of it in water has no strong, clear peak between 0.5 and 5 eV, but rises to 58 μm² per μm³ by 5 eV. The sphere's plasmon needs ε₁ near −3.5 and a small ε₂.", "From 5.01 eV to 5.78 eV, ε₁ is negative for one polarisation and positive for another, and that is the widest of several such stretches. But to count as hyperbolic it has to be larger in size than ε₂ in both, and no such range is 0.05 eV wide. Within that stretch it comes nearest at 5.60 eV, where ε is 0.77 + 7.6i across c and −0.72 + 7.2i along c."]}, "run_times": {"this_property": ["r²SCAN single point with independent-particle optics (12 atoms, 784 k-points, 196-point k-mesh for the optics, 203 bands, k·p interpolation between the k-points, spin-polarised): 71 s on 16 vCPUs (AMD EPYC)."]}}